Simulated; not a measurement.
{"series": "Binding of SO₄²⁻, to give M(III) with 2 × sulfate, at a net charge of −1", "what_changes": "the element M", "about": "These values are gathered from the members' own records, and the series may have further members that aren't given here. A pair of members is compared in the methods that have both. The methods disagree on it if two put it in opposite orders, each by more than any stated margin, and it's otherwise too close to tell if one is within that margin. Signs are counted likewise. A percentage is null where the mean size is within the margin. Agreement between methods doesn't show that they're right.", "quantities": [{"quantity": "log₁₀ K of binding, with 12 outer waters", "methods_and_checks": ["Single points in def2-TZVPD and SMD water, with any CCSD(T) in a local approximation (DLPNO) and near its basis limit, on B3LYP-D4's structures and vibrations of the lowest forms that a learned potential proposed, at 25 °C. Any CCSD(T) has ωB97M-V's outer waters. All methods share their arrangements, which scatter by about 6 kJ/mol a solute, so small differences between members may be chance. Against 553 binding constants that were measured, or follow from measured constants, ωB97M-V's values with 12 outer waters were 2.5 powers of ten off on average (50% of their mean size), with a mean error of +1.8. The other methods' average misses were: PBE0-D3(BJ) 3.3, r²SCAN-D4 2.9, CCSD(T) 2.5 (on 131). Between like-charged cases that differ only in the ion or the ligand, the 2741 changes were off by 67% of their measured mean size, and 92% of the 1754 of a power of ten or more had the right sign. Within one oxidation state, the 2708 changes were off by 67% of their measured mean size, and 92% of the 1736 of a power of ten or more had the right sign. The check of ωB97M-V, whose marks were 2 powers of ten, 50% and 85%, was missed."], "members": [{"member": "Al", "note": "[Al(SO₄)(H₂O)₅]⁺ + SO₄²⁻ ⇌ [Al(SO₄)₂(H₂O)₄]⁻ + H₂O.", "ωB97M-V": 1.7, "PBE0-D3(BJ)": 2.8, "r²SCAN-D4": 1.6, "CCSD(T)": 2.6}, {"member": "Sc", "note": "[Sc(SO₄)(H₂O)₅]⁺ + SO₄²⁻ ⇌ [Sc(SO₄)₂(H₂O)₄]⁻ + H₂O.", "ωB97M-V": 3.4, "PBE0-D3(BJ)": 3.8, "r²SCAN-D4": 3.8}, {"member": "Cr", "note": "[Cr(SO₄)(H₂O)₅]⁺ + SO₄²⁻ ⇌ [Cr(SO₄)₂(H₂O)₄]⁻ + H₂O. Its record lists a doubt.", "ωB97M-V": 4.4, "PBE0-D3(BJ)": 7.0, "r²SCAN-D4": 5.6}, {"member": "Co", "note": "[Co(SO₄)(H₂O)₅]⁺ + SO₄²⁻ ⇌ [Co(SO₄)₂(H₂O)₄]⁻ + H₂O.", "ωB97M-V": 3.9, "PBE0-D3(BJ)": 5.5, "r²SCAN-D4": 5.0}, {"member": "Y", "note": "[Y(SO₄)(H₂O)₇]⁺ + SO₄²⁻ ⇌ [Y(SO₄)₂(H₂O)₆]⁻ + H₂O.", "ωB97M-V": 4.8, "PBE0-D3(BJ)": 5.4, "r²SCAN-D4": 5.3}, {"member": "Ru", "note": "[Ru(SO₄)(H₂O)₅]⁺ + SO₄²⁻ ⇌ [Ru(SO₄)₂(H₂O)₄]⁻ + H₂O. Its record lists a doubt.", "ωB97M-V": 4.1, "PBE0-D3(BJ)": 4.4, "r²SCAN-D4": 4.8}, {"member": "In", "note": "[In(SO₄)(H₂O)₅]⁺ + SO₄²⁻ ⇌ [In(SO₄)₂(H₂O)₄]⁻ + H₂O.", "ωB97M-V": 0.5, "PBE0-D3(BJ)": 1.6, "r²SCAN-D4": -0.1}, {"member": "La", "note": "[La(SO₄)(H₂O)₈]⁺ + SO₄²⁻ ⇌ [La(SO₄)₂(H₂O)₇]⁻ + H₂O.", "ωB97M-V": 2.0, "PBE0-D3(BJ)": 3.5, "r²SCAN-D4": 2.5}, {"member": "Ce", "note": "[Ce(SO₄)(H₂O)₇]⁺ + SO₄²⁻ ⇌ [Ce(SO₄)₂(H₂O)₆]⁻ + H₂O.", "ωB97M-V": 4.3, "PBE0-D3(BJ)": 4.3, "r²SCAN-D4": 4.9}, {"member": "Au", "note": "[Au(SO₄)(H₂O)₃]⁺ + SO₄²⁻ ⇌ [Au(SO₄)₂(H₂O)₂]⁻ + H₂O.", "ωB97M-V": 0.2, "PBE0-D3(BJ)": 0.6, "r²SCAN-D4": -0.2}, {"member": "Bi", "note": "[Bi(SO₄)(H₂O)₆]⁺ + SO₄²⁻ ⇌ [Bi(SO₄)₂(H₂O)₆]⁻.", "ωB97M-V": 4.3, "PBE0-D3(BJ)": 3.3, "r²SCAN-D4": 3.5}], "agreement": {"margin": 0.5, "all methods": {"on_each_member's_sign": {"agree": 9, "disagree": 0, "too_close_to_tell": 2}, "on_each_pair's_order": {"agree": 32, "disagree": 0, "too_close_to_tell": 23}}, "PBE0-D3(BJ) against ωB97M-V": {"on_each_member's_sign": {"agree": 9, "disagree": 0, "too_close_to_tell": 2}, "on_each_pair's_order": {"agree": 33, "disagree": 0, "too_close_to_tell": 22}, "mean_difference": 0.782, "mean_absolute_difference_as_percent_of_the_mean_size": 31.5, "mean_absolute_difference_in_changes_between_members_as_percent_of_their_mean_size": 58.2}, "r²SCAN-D4 against ωB97M-V": {"on_each_member's_sign": {"agree": 9, "disagree": 0, "too_close_to_tell": 2}, "on_each_pair's_order": {"agree": 36, "disagree": 0, "too_close_to_tell": 19}, "mean_difference": 0.282, "mean_absolute_difference_as_percent_of_the_mean_size": 20.5, "mean_absolute_difference_in_changes_between_members_as_percent_of_their_mean_size": 41.8}}}, {"quantity": "log₁₀ K of binding, with no outer waters", "methods_and_checks": ["Single points in def2-TZVPD and SMD water, with any CCSD(T) in a local approximation (DLPNO) and near its basis limit, on B3LYP-D4's structures and vibrations of the lowest forms that a learned potential proposed, at 25 °C. Each species' form was chosen by ωB97M-V, allowing for outer waters, and so needn't be its lowest without them, or in another method. Against 553 binding constants that were measured, or follow from measured constants, ωB97M-V's values with no outer waters were 9.3 powers of ten off on average (185% of their mean size), with a mean error of +9.3. The other methods' average misses were: PBE0-D3(BJ) 10.0, r²SCAN-D4 10.1, LC-ωPBE-D3(BJ) 10.4, CCSD(T) 9.1 (on 188). Between like-charged cases that differ only in the ion or the ligand, the 2741 changes were off by 121% of their measured mean size, and 93% of the 1754 of a power of ten or more had the right sign. Within one oxidation state, the 2708 changes were off by 120% of their measured mean size, and 93% of the 1736 of a power of ten or more had the right sign. The check of ωB97M-V, whose marks were 2 powers of ten, 50% and 85%, was missed."], "members": [{"member": "Al", "note": "[Al(SO₄)(H₂O)₅]⁺ + SO₄²⁻ ⇌ [Al(SO₄)₂(H₂O)₄]⁻ + H₂O.", "ωB97M-V": 13.3, "PBE0-D3(BJ)": 14.3, "r²SCAN-D4": 14.6, "LC-ωPBE-D3(BJ)": 13.5, "CCSD(T)": 14.1}, {"member": "Sc", "note": "[Sc(SO₄)(H₂O)₅]⁺ + SO₄²⁻ ⇌ [Sc(SO₄)₂(H₂O)₄]⁻ + H₂O.", "ωB97M-V": 11.5, "PBE0-D3(BJ)": 12.6, "r²SCAN-D4": 13.2, "LC-ωPBE-D3(BJ)": 11.5}, {"member": "Cr", "note": "[Cr(SO₄)(H₂O)₅]⁺ + SO₄²⁻ ⇌ [Cr(SO₄)₂(H₂O)₄]⁻ + H₂O. Its record lists a doubt.", "ωB97M-V": 14.2, "PBE0-D3(BJ)": 15.4, "r²SCAN-D4": 16.1, "LC-ωPBE-D3(BJ)": 14.5}, {"member": "Co", "note": "[Co(SO₄)(H₂O)₅]⁺ + SO₄²⁻ ⇌ [Co(SO₄)₂(H₂O)₄]⁻ + H₂O.", "ωB97M-V": 15.3, "PBE0-D3(BJ)": 16.4, "r²SCAN-D4": 17.3, "LC-ωPBE-D3(BJ)": 15.4}, {"member": "Y", "note": "[Y(SO₄)(H₂O)₇]⁺ + SO₄²⁻ ⇌ [Y(SO₄)₂(H₂O)₇]⁻.", "ωB97M-V": 5.4, "PBE0-D3(BJ)": 5.6, "r²SCAN-D4": 6.9, "LC-ωPBE-D3(BJ)": 4.4}, {"member": "Ru", "note": "[Ru(SO₄)(H₂O)₅]⁺ + SO₄²⁻ ⇌ [Ru(SO₄)₂(H₂O)₄]⁻ + H₂O. Its record lists a doubt.", "ωB97M-V": 14.3, "PBE0-D3(BJ)": 15.5, "r²SCAN-D4": 16.7, "LC-ωPBE-D3(BJ)": 14.1}, {"member": "In", "note": "[In(SO₄)(H₂O)₅]⁺ + SO₄²⁻ ⇌ [In(SO₄)₂(H₂O)₄]⁻ + H₂O.", "ωB97M-V": 12.7, "PBE0-D3(BJ)": 13.8, "r²SCAN-D4": 14.4, "LC-ωPBE-D3(BJ)": 12.8}, {"member": "La", "note": "[La(SO₄)(H₂O)₈]⁺ + SO₄²⁻ ⇌ [La(SO₄)₂(H₂O)₇]⁻ + H₂O.", "ωB97M-V": 7.3, "PBE0-D3(BJ)": 7.5, "r²SCAN-D4": 8.4, "LC-ωPBE-D3(BJ)": 7.0}, {"member": "Ce", "note": "[Ce(SO₄)(H₂O)₇]⁺ + SO₄²⁻ ⇌ [Ce(SO₄)₂(H₂O)₆]⁻ + H₂O.", "ωB97M-V": 9.0, "PBE0-D3(BJ)": 8.3, "r²SCAN-D4": 10.4, "LC-ωPBE-D3(BJ)": 8.1}, {"member": "Au", "note": "[Au(HSO₄)(OH)(H₂O)₂]⁺ + SO₄²⁻ ⇌ [Au(SO₄)₂(H₂O)₂]⁻ + H₂O.", "ωB97M-V": 17.9, "PBE0-D3(BJ)": 20.1, "r²SCAN-D4": 21.6, "LC-ωPBE-D3(BJ)": 18.3, "CCSD(T)": 19.4}, {"member": "Bi", "note": "[Bi(SO₄)(H₂O)₆]⁺ + SO₄²⁻ ⇌ [Bi(SO₄)₂(H₂O)₆]⁻.", "ωB97M-V": 9.6, "PBE0-D3(BJ)": 10.0, "r²SCAN-D4": 11.3, "LC-ωPBE-D3(BJ)": 8.9}], "agreement": {"margin": 0.5, "all methods": {"on_each_member's_sign": {"agree": 11, "disagree": 0}, "on_each_pair's_order": {"agree": 53, "disagree": 0, "too_close_to_tell": 2}}, "PBE0-D3(BJ) against ωB97M-V": {"on_each_member's_sign": {"agree": 11, "disagree": 0}, "on_each_pair's_order": {"agree": 53, "disagree": 0, "too_close_to_tell": 2}, "mean_difference": 0.818, "mean_absolute_difference_as_percent_of_the_mean_size": 8.0, "mean_absolute_difference_in_changes_between_members_as_percent_of_their_mean_size": 18.9}, "r²SCAN-D4 against ωB97M-V": {"on_each_member's_sign": {"agree": 11, "disagree": 0}, "on_each_pair's_order": {"agree": 53, "disagree": 0, "too_close_to_tell": 2}, "mean_difference": 1.85, "mean_absolute_difference_as_percent_of_the_mean_size": 15.6, "mean_absolute_difference_in_changes_between_members_as_percent_of_their_mean_size": 16.5}, "LC-ωPBE-D3(BJ) against ωB97M-V": {"on_each_member's_sign": {"agree": 11, "disagree": 0}, "on_each_pair's_order": {"agree": 54, "disagree": 0, "too_close_to_tell": 1}, "mean_difference": -0.182, "mean_absolute_difference_as_percent_of_the_mean_size": 3.2, "mean_absolute_difference_in_changes_between_members_as_percent_of_their_mean_size": 12.9}, "CCSD(T) against ωB97M-V": {"on_each_member's_sign": {"agree": 2, "disagree": 0}, "on_each_pair's_order": {"agree": 1, "disagree": 0}, "mean_difference": 1.15, "mean_absolute_difference_as_percent_of_the_mean_size": 7.4, "mean_absolute_difference_in_changes_between_members_as_percent_of_their_mean_size": 15.2}}}, {"quantity": "the product's shortest bond from the centre to that ligand, in Å", "methods_and_checks": ["B3LYP-D4 in C-PCM water, with no outer waters. Each species' form was chosen by ωB97M-V, allowing for outer waters, and so needn't be its lowest without them, or in another method."], "members": [{"member": "Al", "note": "In [Al(SO₄)₂(H₂O)₄]⁻.", "B3LYP-D4": 1.858}, {"member": "Sc", "note": "In [Sc(SO₄)₂(H₂O)₄]⁻.", "B3LYP-D4": 2.048}, {"member": "Cr", "note": "In [Cr(SO₄)₂(H₂O)₄]⁻.", "B3LYP-D4": 1.955}, {"member": "Co", "note": "In [Co(SO₄)₂(H₂O)₄]⁻.", "B3LYP-D4": 1.914}, {"member": "Y", "note": "In [Y(SO₄)₂(H₂O)₇]⁻.", "B3LYP-D4": 2.356}, {"member": "Ru", "note": "In [Ru(SO₄)₂(H₂O)₄]⁻.", "B3LYP-D4": 2.008}, {"member": "In", "note": "In [In(SO₄)₂(H₂O)₄]⁻.", "B3LYP-D4": 2.143}, {"member": "La", "note": "In [La(SO₄)₂(H₂O)₇]⁻.", "B3LYP-D4": 2.528}, {"member": "Ce", "note": "In [Ce(SO₄)₂(H₂O)₆]⁻.", "B3LYP-D4": 2.461}, {"member": "Au", "note": "In [Au(SO₄)₂(H₂O)₂]⁻.", "B3LYP-D4": 1.989}, {"member": "Bi", "note": "In [Bi(SO₄)₂(H₂O)₆]⁻.", "B3LYP-D4": 2.438}]}]}